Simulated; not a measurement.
{"formula": "Sr2WO5", "space_group": "C2/c", "property": "Seebeck coefficient against doping and temperature", "of": {"carriers": "electrons"}, "method": {"name": "Boltzmann equation at a constant relaxation time, on HSE06's bands with spin–orbit coupling, as our own script fitted them to its levels and r²SCAN's", "program": "The DFT code and BoltzTraP2 26.3.1", "known_error": "In our only tests with gaps over 1 eV in r²SCAN, on three oxides and TiCoSb, whose gaps reach 2.2 eV, it fell short of all 14 measured coefficients, typically by a third."}, "notes": ["BoltzTraP2 interpolated the bands from 237 k-points that symmetry leaves distinct, and misses further points near the edges by about 2 meV.", "Each mass is that of one parabolic band with as many electrons and the same conductivity or Seebeck coefficient.", "The values without an axis are for grains of all orientations side by side. In so low a symmetry the axes are the conductivity's principal ones, which are found anew at each doping and temperature.", "While one sign of carrier conducts, the coefficient depends on how the relaxation time changes with energy, and not on its length. The second set of values has scattering in proportion to the density of states, which in doped crystals missed measurements by more, nearly always falling short, and sometimes had the wrong sign.", "Doping only moves the Fermi level in the static crystal's bands, which is crude at 10²¹ per cm³. Phonon drag and polarons are left out, and whether the crystal can be so doped or so heated isn't calculated.", "The remaining notes are on the crystal's structure and ground state.", "The gap in r²SCAN is typically 20 to 30% too narrow, by our tests."], "caution": "The crystal's structure or ground state is in some doubt; see the notes after the results.", "values": {"net_doping_per_cm3": [1e+18, 1e+19, 1e+20, 1e+21], "seebeck_coefficient_microvolt_per_K": {"300 K": [-502, -307, -135, -70], "600 K": [-625, -428, -243, -114], "900 K": [-702, -504, -312, -148]}, "seebeck_coefficient_with_scattering_by_density_of_states_microvolt_per_K": {"300 K": [-442, -248, -80, 0], "600 K": [-536, -339, -152, -39], "900 K": [-605, -408, -216, -78]}, "seebeck_coefficient_by_axis_microvolt_per_K": {"best conducting": {"300 K": [-508, -313, -144, -85], "600 K": [-646, -449, -266, -133], "900 K": [-726, -529, -336, -165]}, "second": {"300 K": [-493, -297, -120, -33], "600 K": [-580, -383, -192, -55], "900 K": [-631, -433, -238, -76]}, "third": {"300 K": [-497, -301, -127, -11], "600 K": [-594, -397, -208, -31], "900 K": [-648, -450, -256, -56]}}, "conductivity_over_relaxation_time_1e18_per_ohm_m_s": {"300 K": [0.028, 0.28, 2.6, 18], "600 K": [0.023, 0.23, 2.2, 16], "900 K": [0.019, 0.19, 1.8, 15]}, "conductivity_over_relaxation_time_by_axis_1e18_per_ohm_m_s": {"best conducting": {"300 K": [0.049, 0.48, 4.7, 40], "600 K": [0.044, 0.44, 4.3, 39], "900 K": [0.041, 0.41, 4.0, 37]}, "second": {"300 K": [0.019, 0.19, 1.7, 6.8], "600 K": [0.013, 0.13, 1.2, 5.5], "900 K": [0.0082, 0.081, 0.75, 4.4]}, "third": {"300 K": [0.016, 0.16, 1.4, 6.1], "600 K": [0.012, 0.12, 1.1, 4.9], "900 K": [0.0079, 0.078, 0.73, 3.8]}}, "fermi_level_above_the_conduction_band_bottom_eV": {"300 K": [-0.09, -0.02, 0.06, 0.22], "600 K": [-0.24, -0.12, 0.01, 0.19], "900 K": [-0.42, -0.25, -0.06, 0.17]}, "conductivity_mass_in_electron_masses": {"300 K": [1.0, 1.0, 1.1, 1.6], "600 K": [1.2, 1.2, 1.3, 1.7], "900 K": [1.5, 1.5, 1.5, 1.9]}, "seebeck_mass_in_electron_masses": {"300 K": [1.1, 1.1, 1.1, 2.4], "600 K": [1.4, 1.4, 1.5, 2.1], "900 K": [1.7, 1.7, 1.7, 2.0]}, "highest_power_factor_over_relaxation_time_1e10_W_per_m_K2_s": {"300 K": 8.6, "600 K": 21, "900 K": 33}, "doping_at_that_power_factor_per_cm3": {"300 K": 1e+21, "600 K": 9e+20, "900 K": 1e+21}, "seebeck_coefficient_at_that_power_factor_microvolt_per_K": {"300 K": -71, "600 K": -120, "900 K": -150}, "with_a_coefficient_of_at_least_100_microvolt_per_K": {"highest_power_factor_over_relaxation_time_1e10_W_per_m_K2_s": {"300 K": 5.0}, "doping_at_that_power_factor_per_cm3": {"300 K": 2e+20}, "seebeck_coefficient_at_that_power_factor_microvolt_per_K": {"300 K": -101}}, "gap_of_these_bands_eV": 3.82}, "structure": {"cell": {"a": 11.365, "b": 5.675, "c": 7.717, "beta": 109.68}, "sites": [["Sr", "8f", 0.172, 0.474, 0.3356], ["W", "4a", 0, 0, 0], ["O", "4e", 0, 0.0697, 0.25], ["O", "8f", 0.1267, 0.2361, 0.5881], ["O", "8f", 0.129, 0.2256, 0.0394]], "relaxed_in": "r²SCAN", "starting_structure": "a calculated one from the Alexandria database"}, "ground_state": {"method": "r²SCAN", "program": "dft", "energy_above_hull_meV_per_atom": 64, "magnetic_order": "none"}, "notes_on_the_results": {"notes": ["The bands are r²SCAN's, corrected by a fit to HSE06's own levels at 38 k-points. Near the edges the fit misses a point that is left out of it by about 2 meV, on average.", "The bands have a gap of 3.82 eV, against a gap of 2.81 eV in r²SCAN with spin–orbit coupling.", "Within 0.3 eV of their bottom, the conduction bands have minima at Γ (one valley) and at the zone-boundary point k = (0.5, 0.5, 0) (2 valleys, 0.19 eV higher). Here k is in the reciprocal axes of the conventional cell. Valleys with a barrier of under 15 meV between them count as one.", "The highest power factor is sought among the dopings of 10¹⁷ to 10²¹ per cm³ that give the coefficient the carriers' own sign, and leave the Fermi level within 0.5 eV of the gap. At 300 K its coefficient is under 100 μV/K in size, so the carriers' own conduction of heat would leave a poor thermoelectric.", "The remaining notes are on the crystal's structure and ground state.", "The crystal lies 64 meV per atom above another structure of this formula, one from our own calculations in space group C2/m.", "Another structure of this formula, one from the Materials Project in space group Pnma, lies 51 meV per atom below the crystal."]}, "run_times": {"this_property": ["r²SCAN+SOC single point with band energies, 6 runs (16 atoms, 45 k-points): from 12 s (bands at 8 k-points) to 40 s (bands at 103 k-points) on 16 vCPUs (AMD EPYC), summing to 2.3 min.", "Gaussian-process model of a hybrid's correction to the bands, 3 runs: 2 to 3 s each on 4 vCPUs, summing to 7 s.", "HSE06+SOC single point with band energies, 2 runs (16 atoms, 18 k-points, light settings): 97 s (bands at 12 k-points) and 1.8 min (bands at 18 k-points) on 16 vCPUs (AMD EPYC).", "BoltzTraP2, band interpolation and Boltzmann transport (16 atoms, 15 bands, 237 irreducible k-points): 7 s on 4 vCPUs (Intel Xeon).", "BoltzTraP2, band interpolation and search for valleys (16 atoms, 15 bands, 237 irreducible k-points): 3 s on 4 vCPUs (Intel Xeon).", "Together these used 93 vCPU-minutes."]}}